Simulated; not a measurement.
{"formula": "ZnIn2S4", "space_group": "P6_3mc", "property": "infrared spectrum", "method": {"name": "r²SCAN+rVV10, from the harmonic vibrations at Γ and the Born charges, with the response to a field in r²SCAN", "program": "dft", "known_error": "In our tests of r²SCAN on 200 measured infrared and Raman lines of 41 crystals, half of the frequencies were within 1.6% and nine in ten within 7%, soft ones worst, but no intensity was compared with a measurement."}, "notes": ["By symmetry, the optical modes are 7E2, seen in Raman spectra alone; 6A1 + 6E1, seen in both Raman and infrared spectra; and 7B1, seen in neither.", "Only a few kinds of bond are examined in naming a mode's motion, so it may also stretch others.", "The lines are at their harmonic, transverse frequencies. Stability away from Γ wasn't calculated. Intensities are areas, averaged over directions and for a mole of the formula as it's written. A relative one has the largest as 100, and is null where symmetry forbids the line. Brackets give the direction of the field that is absorbed. Only the main shares of the kinetic energy are given.", "The remaining notes are on the crystal's structure and ground state.", "A real form can lie above another if it is made at high pressure or temperature. DFT can also misrank two forms, as r²SCAN puts rutile above anatase, and hcp Co above bcc."], "caution": "Some of these results are doubtful; see the notes after them.", "values": {"infrared_active_lines": 12, "strongest_line_cm-1": 234, "its_intensity_km_per_mol": 633, "total_intensity_km_per_mol": 2324, "highest_polar_longitudinal_frequency_cm-1": 384, "lines": [{"frequency_cm-1": 19, "symmetry": "E2", "relative_intensity": null, "raman_active": true, "kinetic_energy": "In 55%, S 32%"}, {"frequency_cm-1": 24, "symmetry": "E2", "relative_intensity": null, "raman_active": true, "kinetic_energy": "In 67%, S 23%"}, {"frequency_cm-1": 32, "symmetry": "E1 (⊥ c)", "relative_intensity": 0, "raman_active": true, "kinetic_energy": "In 77%, S 22%"}, {"frequency_cm-1": 42, "symmetry": "B1", "relative_intensity": null, "raman_active": false, "kinetic_energy": "In 67%, S 26%"}, {"frequency_cm-1": 45, "symmetry": "E1 (⊥ c)", "relative_intensity": 0, "raman_active": true, "kinetic_energy": "Zn 52%, S 30%, In 18%"}, {"frequency_cm-1": 46, "symmetry": "E2", "relative_intensity": null, "raman_active": true, "kinetic_energy": "Zn 45%, In 28%, S 27%"}, {"frequency_cm-1": 79, "symmetry": "B1", "relative_intensity": null, "raman_active": false, "kinetic_energy": "Zn 56%, S 30%"}, {"frequency_cm-1": 96, "symmetry": "A1 (∥ c)", "relative_intensity": 0, "raman_active": true, "kinetic_energy": "Zn 58%, In 21%, S 20%"}, {"frequency_cm-1": 136, "symmetry": "A1 (∥ c)", "relative_intensity": 0, "raman_active": true, "kinetic_energy": "In 77%, S 20%"}, {"frequency_cm-1": 141, "symmetry": "B1", "relative_intensity": null, "raman_active": false, "kinetic_energy": "In 71%, S 16%"}, {"frequency_cm-1": 155, "symmetry": "E1 (⊥ c)", "relative_intensity": 40, "raman_active": true, "kinetic_energy": "S 91%", "motion": "stretches In–S"}, {"frequency_cm-1": 155, "symmetry": "E2", "relative_intensity": null, "raman_active": true, "kinetic_energy": "S 91%", "motion": "stretches In–S"}, {"frequency_cm-1": 165, "symmetry": "A1 (∥ c)", "relative_intensity": 53, "raman_active": true, "kinetic_energy": "S 74%, Zn 23%"}, {"frequency_cm-1": 199, "symmetry": "B1", "relative_intensity": null, "raman_active": false, "kinetic_energy": "S 74%, Zn 23%"}, {"frequency_cm-1": 234, "symmetry": "E2", "relative_intensity": null, "raman_active": true, "kinetic_energy": "S 78%, In 21%", "motion": "stretches In–S"}, {"frequency_cm-1": 234, "symmetry": "E1 (⊥ c)", "relative_intensity": 100, "raman_active": true, "kinetic_energy": "S 78%, In 21%", "motion": "stretches In–S"}, {"frequency_cm-1": 269, "symmetry": "A1 (∥ c)", "relative_intensity": 0, "raman_active": true, "kinetic_energy": "S 83%, In 17%"}, {"frequency_cm-1": 269, "symmetry": "B1", "relative_intensity": null, "raman_active": false, "kinetic_energy": "S 83%, In 17%"}, {"frequency_cm-1": 290, "symmetry": "E2", "relative_intensity": null, "raman_active": true, "kinetic_energy": "S 80%, In 20%", "motion": "stretches In–S"}, {"frequency_cm-1": 290, "symmetry": "E1 (⊥ c)", "relative_intensity": 66, "raman_active": true, "kinetic_energy": "S 80%, In 20%", "motion": "stretches In–S"}, {"frequency_cm-1": 297, "symmetry": "A1 (∥ c)", "relative_intensity": 21, "raman_active": true, "kinetic_energy": "S 83%, In 17%", "motion": "stretches In–S and Zn–S"}, {"frequency_cm-1": 307, "symmetry": "B1", "relative_intensity": null, "raman_active": false, "kinetic_energy": "S 84%, In 16%", "motion": "stretches In–S and Zn–S"}, {"frequency_cm-1": 314, "symmetry": "E2", "relative_intensity": null, "raman_active": true, "kinetic_energy": "S 69%, Zn 31%", "motion": "stretches Zn–S"}, {"frequency_cm-1": 314, "symmetry": "E1 (⊥ c)", "relative_intensity": 60, "raman_active": true, "kinetic_energy": "S 69%, Zn 31%", "motion": "stretches Zn–S"}, {"frequency_cm-1": 372, "symmetry": "A1 (∥ c)", "relative_intensity": 25, "raman_active": true, "kinetic_energy": "S 89%", "motion": "stretches In–S"}, {"frequency_cm-1": 384, "symmetry": "B1", "relative_intensity": null, "raman_active": false, "kinetic_energy": "S 87%", "motion": "stretches In–S"}]}, "structure": {"cell": {"a": 3.875, "c": 24.458}, "sites": [["Zn", "2a", 0, 0, 0], ["In", "2b", "1/3", "2/3", 0.1562], ["In", "2b", "1/3", "2/3", 0.8187], ["S", "2a", 0, 0, 0.1051], ["S", "2a", 0, 0, 0.3619], ["S", "2b", "1/3", "2/3", 0.7189], ["S", "2b", "1/3", "2/3", 0.9791]], "relaxed_in": "r²SCAN+rVV10", "starting_structure": "a measured one from the Crystallography Open Database"}, "ground_state": {"method": "r²SCAN+rVV10", "program": "dft", "energy_above_hull_meV_per_atom": 79, "magnetic_order": "none"}, "notes_on_the_results": {"notes": ["The Born charges, as means over directions and each element's atoms, are 2.11 for Zn, 3.05 for In and −2.05 for S. A line's dipole needn't follow from the mean Born charges, since their principal values run from 2.19 to 3.90 for In and from −2.71 to −0.57 for S.", "The lowest vibration at Γ, at 19 cm⁻¹, is too near zero to tell whether the crystal would distort.", "The remaining notes are on the crystal's structure and ground state.", "The crystal's relaxation moved far from the starting structure.", "The crystal lies 79 meV per atom above another structure of this formula, one from the Materials Project in space group Fd-3m.", "At its size, the gap in r²SCAN+rVV10 is typically 20 to 40% too narrow, by our tests, and can be under half the real one."]}, "run_times": {"this_property": ["r²SCAN+rVV10 finite-difference Γ-point phonons with their ground state (14 atoms, 200 k-points): 65 s on 16 vCPUs (AMD EPYC).", "r²SCAN DFPT permittivity and Born charges with their ground state (14 atoms, 200 k-points, further k-points of its own for the field's response): 91 s on 16 vCPUs (Intel Xeon).", "Together these used 42 vCPU-minutes."]}}